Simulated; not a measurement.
{"formula": "Li2TlRhF6", "space_group": "C2/c", "property": "effective masses", "method": {"name": "r²SCAN without spin–orbit coupling or phonons, as the bare bands' conductivity masses, averaged over each edge's carriers at 300 K", "program": "The DFT code and BoltzTraP2 26.3.1"}, "notes": ["A carrier's mass is the harmonic mean over directions.", "The distance to the next band is the least at one k-point, among the states within 0.1 eV of the edge.", "Spin–orbit coupling on its heavy atoms can change the masses markedly.", "Coordinates of k are in the reciprocal axes of the conventional cell.", "The remaining notes are on the crystal's structure and ground state.", "In our tests on compounds of Rh, Ir, Pd, Pt or Au with oxygen or a halogen, the gap in r²SCAN was typically 30 to 50% narrower than HSE06's, which may itself be too wide."], "caution": "Some of these results are doubtful; see the notes after them.", "values": {"electron_mass_mₑ": 2.7, "electron_masses_by_direction_mₑ": {"at 11° from [10−1]": 1.8, "along b": 2.7, "at 25° from c": 5.6}, "electron_density_of_states_mass_mₑ": 2.8, "effective_density_of_conduction_states_at_300_K_per_cm3": 1.2e+20, "conduction_bottom_at": "Γ", "distance_to_the_next_conduction_band_eV": 0.07, "hole_mass_mₑ": 7.3, "hole_masses_by_direction_mₑ": {"along b": 3.9, "at 3° from [10−1]": 12, "at 21° from [101]": 14}, "hole_density_of_states_mass_mₑ": 10, "effective_density_of_valence_states_at_300_K_per_cm3": 8.1e+20, "valence_top_at": "near k = (0.79, 0, 0.49)", "distance_to_the_next_valence_band_eV": 0.0}, "structure": {"cell": {"a": 8.328, "b": 10.577, "c": 6.081, "beta": 89.92}, "sites": [["Li", "8f", 0.1501, 0.1009, 0.329], ["Tl", "4e", 0, 0.4061, 0.25], ["Rh", "4e", 0, 0.8091, 0.25], ["F", "8f", 0.0585, 0.1864, 0.0642], ["F", "8f", 0.1502, 0.3278, 0.6686], ["F", "8f", 0.1559, 0.0555, 0.6679]], "relaxed_in": "r²SCAN", "starting_structure": "a calculated one from the Alexandria database"}, "ground_state": {"method": "r²SCAN", "program": "dft", "energy_above_hull_meV_per_atom": 41, "magnetic_order": "none"}, "notes_on_the_results": {"notes": ["The gap of these bands, 2.45 eV, is well under HSE06's with spin–orbit coupling, 4.13, but HSE06 can overstate the gaps of such compounds, so either may be the nearer."], "on_the_method": {"known_error": "We have no test on bands as narrow as its holes', whose masses depend strongly on the functional, and whose real carriers often hop as small polarons."}}, "run_times": {"this_property": ["r²SCAN single point with band energies, 5 runs (20 atoms, 36 k-points): from 8 s (bands at 44 k-points) to 35 s (bands at 320 k-points) on 16 vCPUs (Intel Xeon), summing to 2.0 min.", "r²SCAN single point with band energies (20 atoms, 36 k-points, bands at 1 k-point): 10 s on 4 vCPUs (Intel Xeon).", "BoltzTraP2, band interpolation and Boltzmann transport (20 atoms, 10 bands, 362 irreducible k-points): 6 s on 4 vCPUs (Intel Xeon).", "Together these used 33 vCPU-minutes."]}}